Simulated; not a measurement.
{"formula": "La5ZnIn4", "space_group": "P4/mmm", "property": "electric field gradients and quadrupole couplings", "method": {"name": "r²SCAN", "program": "dft", "known_error": "In our tests on 74 crystals, none a known magnet or with a U, 83 quadrupole couplings lay typically 10% from the measured ones, but small ones can be far off, and in four salts with nearly degenerate d orbitals Fe's Mössbauer splittings were mostly 1.6 to 3 times too large."}, "notes": ["The gradients are for atoms at rest. Vzz is the tensor's principal value of largest size. A coupling is the size of eQVzz/h, for the isotope's tabulated quadrupole moment Q (Stone, IAEA, INDC(NDS)-0833, 2021). A site's number counts its element's sites in the structure's order.", "Spin–orbit coupling is left out, which can move the gradients at and beside In. In our tests it moved some heavy elements' by next to nothing, and Bi's in Bi₂Se₃ by over half.", "At La1, La2, La3 and Zn, a coarser mesh of k-points may change the gradient by up to a quarter, or by 0.04 × 10²¹ V/m² where it is small.", "The gradients are those of the magnetic state, whose order, uneven filling of the orbitals or slight distortion can give a site a gradient or an asymmetry that the structure's symmetry forbids. Where it makes a site's atoms differ, the largest is given. An NQR line leaves out the hyperfine field of that order, which would split it."], "caution": "The crystal's structure or ground state is in some doubt; see the notes after the results.", "structure": {"cell": {"a": 3.831, "c": 20.495}, "sites": [["La", "1a", 0, 0, 0], ["La", "2g", 0, 0, 0.2069], ["La", "2g", 0, 0, 0.4129], ["Zn", "1d", 0.5, 0.5, 0.5], ["In", "2h", 0.5, 0.5, 0.1038], ["In", "2h", 0.5, 0.5, 0.3113]], "relaxed_in": "r²SCAN", "starting_structure": "a calculated one from the Alexandria database"}, "values": {"sites": {"La1": {"Vzz_1e21_V_per_m2": -3.18, "asymmetry": 0.0, "isotope": "139La", "quadrupole_coupling_size_MHz": 15.8, "highest_NQR_line_MHz": 3.39}, "La2": {"Vzz_1e21_V_per_m2": -3.63, "asymmetry": 0.0, "isotope": "139La", "quadrupole_coupling_size_MHz": 18.1, "highest_NQR_line_MHz": 3.88}, "La3": {"Vzz_1e21_V_per_m2": 3.68, "asymmetry": 0.0, "isotope": "139La", "quadrupole_coupling_size_MHz": 18.3, "highest_NQR_line_MHz": 3.92}, "Zn": {"Vzz_1e21_V_per_m2": 2.44, "asymmetry": 0.0, "isotope": "67Zn", "quadrupole_coupling_size_MHz": 7.19, "highest_NQR_line_MHz": 2.16}, "In1": {"Vzz_1e21_V_per_m2": -6.18, "asymmetry": 0.0, "Vzz_axis": "along c", "isotope": "115In", "quadrupole_coupling_size_MHz": 115, "highest_NQR_line_MHz": 19.2}, "In2": {"Vzz_1e21_V_per_m2": -5.75, "asymmetry": 0.0, "Vzz_axis": "along c", "isotope": "115In", "quadrupole_coupling_size_MHz": 107, "highest_NQR_line_MHz": 17.9}}}, "ground_state": {"method": "r²SCAN", "program": "dft", "energy_above_hull_meV_per_atom": 18, "magnetic_order": "ferrimagnetic", "kind_of_order_is_decided_in_this_method": false}, "notes_on_the_results": {"notes": ["By Löwdin's projections, In1's p orbital along the axis of Vzz holds 0.78 electrons, and the two across it 0.70 each on average; In2's p orbital along the axis of Vzz holds 0.81 electrons, and the two across it 0.70 each on average. These counts move charge from anions to cations, so they compare only between sites with like neighbours, and to about 0.03 electron. In our tests an imbalance of under 0.2 electron followed the gradient poorly.", "The remaining notes are on the crystal's structure and ground state.", "The magnetic order is undecided, since the lowest states are too close to rank with confidence. DFT often gives a metal weak moments that the real one lacks, so this one's may not be real."]}, "run_times": {"this_property": ["r²SCAN single point with electric field gradients, 2 runs (10 atoms, spin-polarised): 94 s (1,350 k-points) and 1.8 min (676 k-points) on 16 vCPUs (AMD EPYC).", "r²SCAN single point (10 atoms, 324 k-points, spin-polarised): 45 s on 16 vCPUs (AMD EPYC).", "Together these used 66 vCPU-minutes."]}}